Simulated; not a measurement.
{"property": "capture of carriers at a defect's level", "host": "α-quartz SiO₂", "formula": "SiO2", "space_group": "P3_221", "defect": "As on a site of Si next to Ga on a site of Si", "symbol": "As_Si–Ga_Si", "level": "(-1/-2)", "series": ["Capture at the levels of As_Si–Ga_Si in α-quartz SiO₂", "Capture at the (-1/-2) level of As_Si in α-quartz SiO₂, alone and with a neighbouring defect", "Capture at the (-1/-2) level of Ga_Si in α-quartz SiO₂, alone and with a neighbouring defect"], "method": "Every value is calculated by DFT, and not measured, in our plane-wave PAW DFT code. Each is under its method's name: the screened hybrid HSE06; DD-r²SCAN, which is r²SCAN with a share of 1/ε∞ = 0.417 of unscreened exact exchange; the middle-range hybrid HISS; or plain r²SCAN, whose gap is too narrow. The cell has 144 sites, on r²SCAN's lattice, with one mean-value k-point and smooth cutoffs centred on 510 eV (HSE06 and HISS) and 540 eV (DD-r²SCAN and r²SCAN). Each charge's start came from a search of many sites, shapes and spins in r²SCAN and HSE06, on an earlier build. HSE06 relaxed those starts. To find two states that a downhill path joins, one charge's structure is then given the other charge and relaxed. Each method relaxed both states at those spins, and followed each along the line through the minima, with closed shells kept unpolarised. Lower electronic states were searched for at both minima's structures, and not at the other points. The points take a looser SCF tolerance than the default, which moved a test's energy by under 0.2 meV. Where the carrier leaves its orbital on the defect, the difference of the two curves is extended as a straight line. Levels have Kumagai and Oba's correction (Phys. Rev. B 89, 195205), and count from that method's own band edges. The ions beyond the cell are added, as a second vibration that a point charge displaces, to the relaxation energies, Huang–Rhys factors, light, barriers and cross-sections. Cross-sections follow Alkauskas, Yan and Van de Walle (Phys. Rev. B 90, 075202), on each method's anharmonic curves. All take HSE06's electron–phonon coupling with the bands within 26 meV of the edge, uncorrected for the cell's charge, and a point charge's Sommerfeld factor at HSE06's harmonic mean mass. That analysis is by our own code. There is no spin–orbit coupling, dispersion term, vibrational entropy or narrowing of the gap by vibrations.", "lab_check": {"result": "This kind missed most of the marks that were set before it was compared with measurements. Only its levels passed. The figures are HSE06's, mostly for Si, Ge and GaN, and no gate oxide or silicon nitride was checked.", "levels": "Passed in HSE06 and DD-r²SCAN, and missed in the other two. 55 of 57 were found, and missed by 0.13 eV on average (10% of the gap), and by up to 0.67. DD-r²SCAN's missed by 0.13, HISS's by 0.18 and r²SCAN's by 0.28. Differences within a host missed by 0.14 eV, which is 90% of their mean size, though those over 0.2 eV had the right sign in 93% of pairs. The only three in oxides (Ga₂O₃ and ZnO) were all about 0.4 eV too shallow (34 to 71% of their depth). HSE06's gaps of GaN and AlN are 8% too narrow, and the other hybrids' 5 to 16% too wide. Oxides' gaps may be further off.", "relaxation_energies": "Missed. 20 were too large by 0.17 eV on average (53% of the measured mean), as an offset and not a factor, and the other hybrids' were larger still. In GaN about 0.07 eV of that comes from how the measured ones are defined. Changes within a host were good to 28%, and those over 0.1 eV had the right sign in 96% of pairs. Ten phonon energies were 37% too low, largely as they leave out the ions beyond the cell.", "light": "Missed. All 16 energies were too low, by 0.45 eV on average (17%; DD-r²SCAN's missed by 12% and HISS's by 11%) and by up to 1.3 in ZnO, though changes over 0.2 eV within a host all had the right sign. Ten widths in GaN were within 11% on average, but their order was unreliable.", "cross_sections": "Missed badly. 30 of 44 got a value. The 16 that release under three times their relaxation energy were off by a median factor of 10, and by up to 10⁵. The other 14 were off by a median factor of about 6,000, and by up to 10¹⁰ or more, nearly all too low, as were all 7 at attractive centres.", "barriers": "Missed. The cross-sections' own had a value for only 11, which missed by 0.02 eV on average, or as much as their size. Of the 16 classical barriers on the curves, 8 were under 0.1 eV, and the rest were 0.12 to 2.3 eV. So a high barrier or a small cross-section here doesn't show that the real capture is slow."}, "known_error": "A random sample, of 69 levels of 25 defects, was repeated in HSE06 in a cell about twice as large, at one k-point. In gaps over 2 eV the levels moved by 0.3% of the gap on average, the relaxation energies by 1.5% of their mean and the barriers by 5% of theirs. In narrower gaps those were 1.3%, 7% and 27%, the last mostly in a few cases. Cross-sections typically moved under twofold, but at worst by over 10⁵ (in Ge). By the later, fuller set of those repeats, about one in nine distances between the minima, and one in seven Huang–Rhys factors, moved by 10% or more. Searching 26 crossings in all coordinates changed their barriers by about 20% of their mean, and lowered 5 by over 0.1 eV. In a small cell, VASP's HSE06 repeated 172 sums of the two relaxation energies to 0.3% of their mean in the wider gaps, and to 0.5% in the narrower. In one more it ended in another electronic state, and was 55% higher. A barrier that rests on an extended curve is rough. Searching 61 defects again, with three times the random moves, found a lower state at 7 of their 183 stable charges (4%).", "definitions": "Q is the mass-weighted distance along the straight line from the higher charge's minimum (x = 0) to the lower's (x = 1). A charge's relaxation energy is its energy at the other's structure above its own minimum. Its phonon energy is from the cell's curvature along Q about that minimum, and its Huang–Rhys factor counts the phonons in its relaxation. A barrier on the curves is the least classical energy at which the two states meet, with the carrier at its band's edge. Tunnelling or a crossing off the line can make a real activation energy far lower, and a repulsive centre's field adds to it. Marcus's is (released − λ)²/4λ, for the mean relaxation energy λ, where the two are within twofold. A capture is inverted if it releases more than the final charge's relaxation energy. Light's energies are vertical ones, between the level and that band's edge. They're given where they lie in the gap and both charges keep the carrier on the defect, and don't show that it glows. A width is at half height, for a Gaussian. It takes one vibration along the line for all those in the cell, and so is narrower than they would give wherever soft and stiff ones both take part. A cross-section is for direct capture by many phonons alone, into one final structure, and is the coefficient over √(3kT/m), with the density-of-states mass. It leaves out capture through excited or hydrogen-like states, other vibrations, Auger capture and light, so a real one can be far larger. The carrier is taken to be in its band, though many oxides trap holes by themselves. A host's atom between the sites, with an empty site beside it, has sometimes just swung aside by about 1 Å, with its bonds whole. A small v is a vacancy.", "notes_with_values_in_HSE06_unless_they_name_another_method": ["Some of these results are doubtful; see the notes after them."], "band_gap_eV": {"HSE06": 7.82, "DD-r²SCAN": 10.58, "HISS": 8.97, "r²SCAN": 6.61}, "level_above_valence_band_eV": {"HSE06": 5.37, "DD-r²SCAN": 7.25, "HISS": 6.12, "r²SCAN": 4.49}, "distance_between_the_minima_u½Å": {"HSE06": 3.32, "DD-r²SCAN": 3.34, "HISS": 3.36, "r²SCAN": 3.35}, "longest_move_of_an_atom_Å": {"HSE06": 0.29, "DD-r²SCAN": 0.28, "HISS": 0.29, "r²SCAN": 0.28}, "part_of_each_relaxation_energy_from_ions_beyond_the_cell_eV": 0.33, "states": [{"charge": -1, "net_spin_μB": 1, "structure_in_HSE06": "One As lies on a 4-fold site of Si, with 4 O at 1.68 to 1.85 Å. One Ga lies on a 4-fold site of Si, with 4 O at 1.79 to 1.83 Å. Those two atoms are 3.16 Å apart.", "relaxation_energy_eV": {"HSE06": 1.61, "DD-r²SCAN": 1.77, "HISS": 1.75, "r²SCAN": 1.52}, "phonon_energy_meV": {"HSE06": 31, "DD-r²SCAN": 33, "HISS": 32, "r²SCAN": 29}, "Huang_Rhys_factor": {"HSE06": 45.0, "DD-r²SCAN": 47.0, "HISS": 47.0, "r²SCAN": 43.0}}, {"charge": -2, "net_spin_μB": 0, "structure_in_HSE06": "One As lies 0.45 Å from a 4-fold site of Si, with 4 O at 1.73 to 2.01 Å. One Ga lies on a 4-fold site of Si, with 4 O at 1.79 to 1.82 Å. Those two atoms are 3.17 Å apart.", "relaxation_energy_eV": {"HSE06": 1.86, "DD-r²SCAN": 2.05, "HISS": 2.04, "r²SCAN": 1.76}, "phonon_energy_meV": {"HSE06": 35, "DD-r²SCAN": 36, "HISS": 35, "r²SCAN": 33}, "Huang_Rhys_factor": {"HSE06": 47.0, "DD-r²SCAN": 51.0, "HISS": 51.0, "r²SCAN": 45.0}}], "electron_capture": {"reaction": "As_Si–Ga_Si(-1) + e⁻ → As_Si–Ga_Si(-2)", "centre": "repulsive", "energy_released_eV": {"HSE06": 2.45, "DD-r²SCAN": 3.33, "HISS": 2.85, "r²SCAN": 2.12}, "barrier_on_the_curves_eV": {"HSE06": 0.05, "HISS": 0.08, "r²SCAN": 0.02}, "Marcus's_barrier_eV": {"HSE06": 0.07, "DD-r²SCAN": 0.27, "HISS": 0.12, "r²SCAN": 0.03}, "emitted_light_eV": {"HSE06": 0.59, "DD-r²SCAN": 1.28, "HISS": 0.81, "r²SCAN": 0.36}, "its_width_at_0_K_eV": {"DD-r²SCAN": 0.75}, "absorbed_light_that_frees_the_carrier_eV": {"HSE06": 4.07, "DD-r²SCAN": 5.1, "HISS": 4.6, "r²SCAN": 3.64}, "doubts_on_the_cross_section": "A point charge overstates the repulsion of so heavy or weakly screened a carrier.", "direct_multiphonon_cross_section_at_300_K_cm²": {"HSE06": 4.1e-19, "DD-r²SCAN": 1.2e-20, "HISS": 1.8e-19, "r²SCAN": 8.7e-19}, "its_range_among_the_hybrids_in_decades": 1.5, "in_HSE06": {"coupling_eV_per_u½Å": 0.052, "coupling_taken_at": "As_Si–Ga_Si(-2)", "Sommerfeld_factor_at_300_K": 3.5e-05, "coefficient_at_300_K_cm³_per_s": 6.9e-12, "cross_section_cm²": {"150 K": 1.3e-20, "450 K": 2.1e-18}, "its_activation_energy_near_300_K_eV": 0.11}}, "hole_capture": {"reaction": "As_Si–Ga_Si(-2) + h⁺ → As_Si–Ga_Si(-1)", "centre": "attractive", "energy_released_eV": {"HSE06": 5.37, "DD-r²SCAN": 7.25, "HISS": 6.12, "r²SCAN": 4.49}, "barrier_rests_on_an_extended_curve_in": "HSE06 and r²SCAN", "barrier_on_the_curves_eV": {"HSE06": "over 2.5", "DD-r²SCAN": "over 2.5", "HISS": "over 2.5"}, "Marcus's_barrier_eV": {"HSE06": 1.9, "DD-r²SCAN": "over 2.5", "HISS": 2.37, "r²SCAN": 1.24}, "emitted_light_eV": {"HSE06": 3.76, "DD-r²SCAN": 5.48, "HISS": 4.38, "r²SCAN": 2.97}, "its_width_at_0_K_eV": {"HSE06": 0.65, "DD-r²SCAN": 0.67, "HISS": 0.67, "r²SCAN": 0.63}, "absorbed_light_that_frees_the_carrier_eV": {"HSE06": 7.23, "DD-r²SCAN": 9.3, "HISS": 8.16, "r²SCAN": 6.25}, "doubts_on_the_cross_section": "In HSE06 the capture releases over three times its relaxation energy, where one vibration gives far too little, and other routes usually take over. An attractive centre often captures much faster through its hydrogen-like states.", "direct_multiphonon_cross_section_at_300_K_cm²": {"HSE06": "under 1e-24", "DD-r²SCAN": "under 1e-24", "HISS": "under 1e-24", "r²SCAN": 1.1e-24}, "in_HSE06": {"coupling_eV_per_u½Å": 0.036, "coupling_taken_at": "As_Si–Ga_Si(-1)", "Sommerfeld_factor_at_300_K": 130.0}}, "agreement_between_methods": {"the_level_lies": {"in the gap's upper half": "HSE06, DD-r²SCAN, HISS and r²SCAN"}, "the_lower_barrier_on_the_curves_is": {"the electron's": "HSE06, DD-r²SCAN, HISS and r²SCAN"}, "the_electron's_capture_is": {"inverted": "HSE06, DD-r²SCAN, HISS and r²SCAN"}, "the_hole's_capture_is": {"inverted": "HSE06, DD-r²SCAN, HISS and r²SCAN"}, "range_of_λ_among_the_hybrids_as_percent_of_its_mean": 9}, "atoms_in_HSE06": {"orbital_that_takes_the_carrier": "By Löwdin's projections at x = 0.5 and one k-point, which can make like atoms differ, it has 42% on As1 (mostly s), 20% on O7 (mostly p), 20% on O6 (mostly p) and 6% on O1 (mostly p), and 0% on the half of the atoms that is furthest from the defect.", "bonds_and_near_distances_that_change_most_Å_from_-1_to_-2": ["O6–O7 3.57 → 3.98", "O7–As1 1.849 → 2.009", "O6–As1 1.842 → 1.979", "O2–As1 1.747 → 1.820", "O1–As1 1.682 → 1.729", "O1–Ga1 1.833 → 1.790", "Si1–O7 1.611 → 1.572"], "columns": "atom | place at x = 0, in Å from the defect's middle | move to x = 1, in Å | moments at x = 0 and 1, in μB | Bader charges likewise", "nearest_atoms": ["As1 | 0.71 -1.08 0.92 | -0.09 -0.20 0.01 | 0.39 0.00 | 2.37 1.91", "Ga1 | -0.71 1.08 -0.92 | 0.05 -0.07 0.05 | 0.00 0.00 | 2.06 2.06", "O1 | 0.29 0.50 0.51 | -0.05 -0.13 0.04 | 0.06 0.00 | -1.26 -1.28", "O2 | 2.34 -0.77 1.47 | -0.04 -0.06 -0.01 | 0.04 0.00 | -1.47 -1.50", "O3 | -1.74 -0.26 -1.52 | -0.04 0.05 -0.06 | 0.00 0.00 | -1.54 -1.55", "O4 | -1.75 2.42 -0.33 | 0.04 -0.02 -0.02 | 0.00 0.00 | -1.54 -1.55", "O5 | 0.40 1.65 -2.22 | 0.03 -0.01 0.04 | 0.00 0.00 | -1.54 -1.55", "O6 | 1.15 -1.79 -0.72 | 0.14 0.10 -0.16 | 0.21 0.00 | -1.43 -1.54", "O7 | -0.07 -1.22 2.59 | 0.00 0.20 0.21 | 0.21 0.00 | -1.43 -1.55", "Si1 | -1.66 -1.09 2.86 | 0.01 0.09 0.07 | 0.02 0.00 | 3.33 3.32"]}, "curves_in_HSE06": {"columns": "x | Q in u½Å | the cell's energy in eV above its own minimum, of As_Si–Ga_Si(-1) | of As_Si–Ga_Si(-2). Brackets mark a point that the curve leaves out, as one charge's electrons are changing their state there or before it, and a dash one that wasn't obtained.", "points": ["-1.90 | -6.29 | 2.597 | –", "-1.21 | -4.01 | 1.305 | (4.858)", "-0.73 | -2.41 | 0.558 | (3.732)", "-0.33 | -1.10 | 0.128 | 2.538", "0.00 | 0.00 | 0.000 | 1.528", "0.25 | 0.83 | 0.079 | 0.883", "0.50 | 1.66 | 0.321 | 0.398", "0.75 | 2.49 | 0.724 | 0.100", "1.00 | 3.32 | 1.279 | 0.000", "1.30 | 4.31 | 2.114 | 0.136", "1.63 | 5.40 | 3.225 | 0.587", "1.98 | 6.57 | 4.574 | 1.379", "2.37 | 7.87 | (6.157) | 2.573"]}, "host_crystal": {"primitive_cell_Å": ["4.9192 0.0000 0.0000", "-2.4596 4.2602 0.0000", "0.0000 0.0000 5.4160"], "supercell_matrix": [[-2, 1, 0], [-2, -3, 0], [2, 1, 2]], "nearest_image_Å": 13, "means_over_directions_in_r²SCAN": {"optical_permittivity": 2.4, "static_permittivity": 4.5, "mean_longitudinal_optical_phonon_meV": 124}, "masses_of_one_band_and_valley_in_HSE06": {"electron": {"density_of_states": 0.49, "harmonic_mean": 0.49}, "hole": {"density_of_states": 4.2, "harmonic_mean": 3.0}}}, "notes_on_the_results": {"notes_with_values_in_HSE06_unless_they_name_another_method": ["As_Si–Ga_Si(-1) is never the lowest charge (a negative U), by at least 0.12 eV: 0 and -2 are equal at 5.50 eV from the valence band's edge.", "In the search for starts this pair at -2 lay above its separated parts at every Fermi level, so there it isn't bound, and would last only while they can't move.", "A level that involves a strongly relaxed state can depend on the cell. "]}, "run_times": ["HSE06 relaxation and search for lower electronic states in our DFT code, 3 runs (144 atoms): 19 to 26 s each on one H100.", "HSE06 in our DFT code: both charges' relaxations, the points of both curves, and the searches for lower electronic states (144 atoms): 129 s on one H100.", "HSE06 relaxation of the perfect supercell, and band edges in the primitive cell, in our DFT code (144 atoms): 15 s on one H200.", "HSE06 electron–phonon couplings with the band edges in our DFT code (144 atoms): 106 s on one H100.", "DD-r²SCAN in our DFT code: both charges' relaxations, the points of both curves, and the searches for lower electronic states (144 atoms): 198 s on one H100.", "DD-r²SCAN relaxation of the perfect supercell, and band edges in the primitive cell, in our DFT code (144 atoms): 14 s on one H200.", "HISS in our DFT code: both charges' relaxations, the points of both curves, and the searches for lower electronic states (144 atoms): 260 s on one H100.", "HISS relaxation of the perfect supercell, and band edges in the primitive cell, in our DFT code (144 atoms): 24 s on one H200.", "r²SCAN in our DFT code: both charges' relaxations, the points of both curves, and the searches for lower electronic states (144 atoms): 521 s on 32 vCPUs (Intel Xeon 6975P-C).", "r²SCAN relaxation of the perfect supercell, and band edges in the primitive cell, in our DFT code (144 atoms): 10 s on 32 vCPUs (AMD EPYC)."]}